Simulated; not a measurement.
{"formula": "Ba2SrTi3O9", "space_group": "Cmm2", "property": "piezoelectric response", "method": {"name": "r²SCAN, from the Berry phases and stresses of strained cells, the Born charges and the vibrations at Γ, at 0 K", "program": "dft", "known_error": "In our tests of r²SCAN on three crystals like wurtzite, d₃₃ was 2 to 20% from the measured one, and a soft crystal's coefficients, or those whose electrons' and atoms' parts largely cancel, can be much further off."}, "notes": ["The remaining notes are on the crystal's structure and ground state.", "The gap in r²SCAN is typically 20 to 30% too narrow, by our tests."], "caution": "Some of these results are doubtful; see the notes after them.", "values": {"largest_longitudinal_e_C_per_m2": null, "largest_longitudinal_d_pC_per_N": null, "largest_shear_d_pC_per_N": null, "size_of_hydrostatic_d_pC_per_N": null, "largest_longitudinal_g_mV_m_per_N": null, "largest_thickness_coupling_k2_percent": null, "largest_shear_thickness_coupling_k2_percent": null, "largest_clamped_film_e31f_C_per_m2": null, "largest_harvesting_figure_GPa": null, "e_C_per_m2": null, "d_pC_per_N": null}, "structure": {"cell": {"a": 5.593, "b": 16.755, "c": 4.038}, "sites": [["Ba", "4e", 0, 0.333, 0], ["Sr", "2a", 0, 0, 0.0118], ["Ti", "2b", 0, 0.5, 0.5161], ["Ti", "4e", 0, 0.1647, 0.5159], ["O", "2b", 0, 0.5, 0.971], ["O", "4c", 0.25, 0.25, 0.4844], ["O", "4e", 0, 0.1629, 0.9717], ["O", "8f", 0.2469, 0.0817, 0.4788]], "relaxed_in": "r²SCAN", "starting_structure": "a calculated one from the Materials Project"}, "ground_state": {"method": "r²SCAN", "program": "dft", "energy_above_hull_meV_per_atom": 6, "magnetic_order": "none"}, "notes_on_the_results": {"notes": ["No reliable coefficients were found. A vibration at Γ is imaginary, at 112i cm⁻¹, so in r²SCAN the crystal would distort, unless zero-point motion or heat holds it. The response to a strain is given only at a minimum. That vibration's kinetic energy is 57% O and 42% Ti. Moving the atoms along the vibration at 112i cm⁻¹ would lower the space group to Cm."]}, "run_times": {"this_property": ["r²SCAN DFPT Γ-point phonons, permittivity and Born charges with their ground state (15 atoms, 80 k-points, further k-points of its own for the field's response): 1.8 min on 16 vCPUs (Intel Xeon)."]}}